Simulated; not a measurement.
{"formula": "AgZn3GaS5", "space_group": "P1", "property": "Seebeck coefficient against doping and temperature", "of": {"carriers": "electrons"}, "method": {"name": "Boltzmann equation at a constant relaxation time, on r²SCAN's bands with spin–orbit coupling", "program": "The DFT code and BoltzTraP2 26.3.1", "known_error": "In our only tests with gaps over 1 eV in r²SCAN, on three oxides and TiCoSb, whose gaps reach 2.2 eV, it fell short of all 14 measured coefficients, typically by a third. Our checks add no k-points between the lines that a note describes, so a value can occasionally be off by several times what they show, above all where many bands cross near an edge, as in a supercell."}, "notes": ["Each mass is that of one parabolic band with as many electrons and the same conductivity or Seebeck coefficient.", "The values without an axis are for grains of all orientations side by side. In so low a symmetry the axes are the conductivity's principal ones, which are found anew at each doping and temperature.", "While one sign of carrier conducts, the coefficient depends on how the relaxation time changes with energy, and not on its length. The second set of values has scattering in proportion to the density of states, which in doped crystals missed measurements by more, nearly always falling short, and sometimes had the wrong sign.", "The highest power factor is sought among the dopings of 10¹⁷ to 10²¹ per cm³ that give the coefficient the carriers' own sign, and leave the Fermi level within 0.5 eV of the gap.", "Doping only moves the Fermi level in the static crystal's bands, which is crude at 10²¹ per cm³. Phonon drag and polarons are left out, and whether the crystal can be so doped or so heated isn't calculated.", "The remaining notes are on the crystal's structure and ground state.", "r²SCAN puts Cu's and Ag's filled d levels too high, so such a compound's gap is typically 0.6 to 1.1 eV too narrow, and can close."], "caution": "Some of these results are doubtful; see the notes after them.", "values": {"net_doping_per_cm3": [1e+18, 1e+19, 1e+20, 1e+21], "seebeck_coefficient_microvolt_per_K": {"300 K": [-287, -116, -31, null], "600 K": [-378, -191, -61, null], "900 K": [-433, -241, -89, null]}, "seebeck_coefficient_with_scattering_by_density_of_states_microvolt_per_K": {"300 K": [-240, -80, -11, null], "600 K": [-325, -142, -25, null], "900 K": [-376, -186, -40, null]}, "seebeck_coefficient_by_axis_microvolt_per_K": {"best conducting": {"300 K": [-287, -117, -31, null], "600 K": [-378, -191, -62, null], "900 K": [-434, -242, -90, null]}, "second": {"300 K": [-287, -116, -31, null], "600 K": [-378, -190, -61, null], "900 K": [-433, -241, -89, null]}, "third": {"300 K": [-287, -116, -30, null], "600 K": [-378, -190, -60, null], "900 K": [-432, -240, -88, null]}}, "conductivity_over_relaxation_time_1e18_per_ohm_m_s": {"300 K": [0.14, 1.3, 10, null], "600 K": [0.13, 1.2, 10, null], "900 K": [0.12, 1.2, 9.7, null]}, "conductivity_over_relaxation_time_by_axis_1e18_per_ohm_m_s": {"best conducting": {"300 K": [0.15, 1.4, 12, null], "600 K": [0.14, 1.4, 11, null], "900 K": [0.13, 1.3, 11, null]}, "second": {"300 K": [0.13, 1.2, 9.8, null], "600 K": [0.12, 1.2, 9.6, null], "900 K": [0.11, 1.1, 9.2, null]}, "third": {"300 K": [0.13, 1.2, 9.6, null], "600 K": [0.12, 1.2, 9.4, null], "900 K": [0.11, 1.1, 9.1, null]}}, "fermi_level_above_the_conduction_band_bottom_eV": {"300 K": [-0.02, 0.07, 0.34, null], "600 K": [-0.1, 0.05, 0.33, null], "900 K": [-0.2, 0.0, 0.31, null]}, "conductivity_mass_in_electron_masses": {"300 K": [0.21, 0.22, 0.27, null], "600 K": [0.22, 0.23, 0.28, null], "900 K": [0.24, 0.24, 0.29, null]}, "seebeck_mass_in_electron_masses": {"300 K": [0.2, 0.2, 0.22, null], "600 K": [0.2, 0.21, 0.22, null], "900 K": [0.21, 0.21, 0.22, null]}, "highest_power_factor_over_relaxation_time_1e10_W_per_m_K2_s": {"300 K": 1.8, "600 K": 4.9, "900 K": 8.6}, "doping_at_that_power_factor_per_cm3": {"300 K": 7e+18, "600 K": 2e+19, "900 K": 4e+19}, "seebeck_coefficient_at_that_power_factor_microvolt_per_K": {"300 K": -136, "600 K": -135, "900 K": -140}, "gap_of_these_bands_eV": 2.17}, "structure": {"cell": {"a": 6.339, "b": 6.667, "c": 10.193, "alpha": 70.97, "beta": 90, "gamma": 89.96}, "sites": [["Ag", "1a", 0, 0, 0], ["Ag", "1a", 0.4981, 0.1329, 0.4015], ["Zn", "1a", 0.0056, 0.7866, 0.407], ["Zn", "1a", 0.0064, 0.4077, 0.1982], ["Zn", "1a", 0.497, 0.3434, 0.9973], ["Zn", "1a", 0.5087, 0.9243, 0.8072], ["Zn", "1a", 0.512, 0.5241, 0.6027], ["Zn", "1a", 1.0029, 0.596, 0.8029], ["Ga", "1a", 0.0052, 0.1915, 0.6002], ["Ga", "1a", 0.5057, 0.7268, 0.2027], ["S", "1a", 0.1007, 0.1283, 0.4016], ["S", "1a", 0.1356, 0.5154, 0.6051], ["S", "1a", 0.1349, 0.3567, 1.0011], ["S", "1a", 0.1393, 0.9303, 0.784], ["S", "1a", 0.1457, 0.7206, 0.2161], ["S", "1a", 0.6025, 0.9985, 0.0085], ["S", "1a", 0.6338, 0.6, 0.7976], ["S", "1a", 0.6369, 0.7737, 0.4], ["S", "1a", 0.6377, 0.4181, 0.1877], ["S", "1a", 0.6456, 0.1926, 0.6179]], "relaxed_in": "r²SCAN", "starting_structure": "a calculated one from the Materials Project"}, "ground_state": {"method": "r²SCAN", "program": "dft", "energy_above_hull_meV_per_atom": 13, "magnetic_order": "none"}, "notes_on_the_results": {"notes": ["The bands have a gap of 2.17 eV, against a gap of 2.17 eV without spin–orbit coupling.", "Within 0.3 eV of their bottom, the conduction bands have minima at Γ (one valley).", "The sums count the calculated bands' states within 1.2 eV of the band edges, with BoltzTraP2's limit on the Fermi function's argument (fd._FD_XMAX) set to 60. For the second set, our script finds the mean squared velocity at each energy in bins of 0.005 meV, on up to eight randomly shifted k-meshes.", "BoltzTraP2 interpolated the bands from 644 k-points that symmetry leaves distinct, and misses further points near the edges by about 1 meV. The crystal's lattice planes lie up to 9.6 Å apart, so each k-point near a band edge was put on a line of 12 across the zone, at right angles to those planes. As a check, the sums were repeated with lines of half as many, and with a Fourier series that is smoother from one line to the next, each time with other random shifts. That changes the given tables of Seebeck coefficients and conductivities by 2% or less, with a coefficient's size taken as at least 86 μV/K and at most 500.", "A null Seebeck coefficient at one doping is where the Fermi level would lie over 0.5 eV beyond the gap, which wasn't calculated."]}, "run_times": {"this_property": ["r²SCAN+SOC single point with band energies, 4 runs (20 atoms, 24 k-points): from 32 s (bands at 7 k-points) to 93 s (bands at 112 k-points) on 16 vCPUs (AMD EPYC), summing to 4.2 min.", "r²SCAN+SOC single point with band energies, 3 runs (20 atoms, 24 k-points): from 4.9 min (bands at 145 k-points) to 9.6 min (bands at 144 k-points) on 16 vCPUs (Intel Xeon), summing to 21 min.", "BoltzTraP2, band interpolation and Boltzmann transport, 3 runs (20 atoms, 20 bands): from 45 s to 75 s (both of those: 644 irreducible k-points) on 4 vCPUs (AMD EPYC), summing to 3.1 min.", "BoltzTraP2, band interpolation and search for valleys (20 atoms, 20 bands, 217 irreducible k-points): 10 s on 4 vCPUs (Intel Xeon).", "Together these used 6.9 vCPU-hours."]}}